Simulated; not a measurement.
{"series": "Selective deposition: each precursor on aminated monoclinic HfO₂(001), with 3.8 bridging NH₂ and 3.8 bridging OH per nm²", "what_changes": "the precursor", "about": "These values are gathered from the members' own records, and the series may have further members that aren't given here. A pair of members is compared in the methods that have both. The methods disagree on it if two put it in opposite orders, each by more than any stated margin, and it's otherwise too close to tell if one is within that margin. Signs are counted likewise. A percentage is null where the mean size is within the margin. Agreement between methods doesn't show that they're right.", "quantities": [{"quantity": "the whole molecule's adsorption energy, in eV", "methods_and_checks": ["Plane-wave PAW DFT on slabs in the DFT code. Learned potentials proposed the structures, r²SCAN+rVV10 converged them, and any other method is a single point on those. Energies have no zero-point terms. The fastest of the searched reactions is taken for each member, by transition-state theory at 250 °C and 10 Pa, so its sort can change along the series. No rate can exceed the gas's collisions with a site. A star marks what is bound to the surface, and an amorphous face is one small patch, whose sites may not be typical. A product can fall back until its by-product leaves, or until a further step uses it up, which is assumed to take a second. An H atom that splits off an arriving molecule on a metal is assumed not to return. This method's transition states missed our check against measurements: r²SCAN+rVV10 put 18 of 19, mostly of small molecules on silicon and metals, lower against the gas than experiments do, and was off by 0.38 eV on average (76% of their mean size, or 3.7 decades in a rate at 250 °C), and rev-vdW-DF2 by 0.30 eV (59%). A second check judged r²SCAN+rVV10's mean errors by pass marks that we fixed beforehand. Its measurements are mostly of small molecules, and its desorptions mostly of weakly bound ones, near 200 K. The 55 free-energy barriers to desorption from metals were 22% off, mostly too high, which passes, but is no better than guessing one value for all (rev-vdW-DF2 was 30% off, mostly too low, and misses). Without Au and Ag r²SCAN+rVV10's error is 32%, which would miss. The 31 on bare oxides and graphite were 18% off, which passes (rev-vdW-DF2 was 29% off, and misses). The 20 prefactors of desorption were 1.5 decades off, mostly too high, which only just passes, but is no better than guessing one value for all. The 16 free-energy barriers to a first reaction on metals were 26% off, mostly too low, which misses (rev-vdW-DF2 was 26% off, mostly too low, and misses). The 14 free-energy barriers to a layer's decomposition on metals were 51% off, mostly too high, which misses, and is no better than guessing one value for all (rev-vdW-DF2 was 50% off, and misses). The worst was four times too high, in a perfect layer that left its fragments no free site, and 3 more layers gave no value. The 10 chances that a precursor reacts at a collision were 4.2 decades off, too high in 8, which misses, and is no better than guessing one value for all (rev-vdW-DF2 was 4.0 decades off, too high in 8, and misses). About half of those references are our estimates from the dose that saturates a face, whereas the calculation is for its best site. The 12 chances that H₂ or CH₄ reacts at a collision with a metal were 1.6 decades off, too high in 12, which passes (rev-vdW-DF2 was 1.0 decades off, too high in 10, and passes). The 43 full layers' densities were 27% off, which misses. On metals the outcome was right for 42 of 43 molecules that react on heating, and 18 of 27 that leave whole, which misses. Another 5 of its slowest cases hadn't ended. No rate was checked for a precursor of Mo, Ru or Hf, on a native oxide, or for any precursor on a layer. These are calculated steps on ideal slabs, and no forecast of whether or where a film grows, even where the methods agree. A rule that we built on such steps called 22 of 50 published cases of selective deposition rightly (44%), where always saying “no selectivity” gets 25."], "members": [{"member": "Hf(NMe₂)₄ [tetrakis(dimethylamido)hafnium]", "note": "The bound molecule comes within 2.5 Å of its periodic image, so its energy includes that contact.", "r²SCAN+rVV10": -1.55, "rev-vdW-DF2": -0.96, "optB88-vdW": -1.37, "HSE06-D3(BJ)": -1.67, "ωB97M-V": -1.86}, {"member": "HfCl₄ [hafnium tetrachloride]", "rev-vdW-DF2": -1.95, "optB88-vdW": -2.16, "HSE06-D3(BJ)": -2.65, "ωB97M-V": -2.6}, {"member": "Mo(CO)₆ [hexacarbonylmolybdenum]", "r²SCAN+rVV10": -0.64, "rev-vdW-DF2": -0.43, "optB88-vdW": -0.66, "HSE06-D3(BJ)": -0.76, "ωB97M-V": -0.7}, {"member": "MoCl₅ [molybdenum pentachloride]", "note": "The bound molecule has a bond far longer than in the gas (Mo–Cl, by 22%), so it's only loosely called whole. D3's coefficients for Mo switch near these structures, by a step of about 0.11 eV for each such atom, so HSE06-D3(BJ)'s values are less sure.", "r²SCAN+rVV10": -1.97, "rev-vdW-DF2": -1.54, "optB88-vdW": -1.75, "HSE06-D3(BJ)": -2.19}, {"member": "MoF₆ [molybdenum hexafluoride]", "note": "One of the face's protons moved to, or well towards, another atom under the bound molecule. The binding includes that, and no barrier to it was searched for.", "r²SCAN+rVV10": -1.52, "rev-vdW-DF2": -0.95, "optB88-vdW": -1.16, "HSE06-D3(BJ)": -1.35, "ωB97M-V": -1.51}, {"member": "MoO₂Cl₂ [dichlorodioxomolybdenum]", "note": "D3's coefficients for Mo switch near these structures, by a step of about 0.11 eV for each such atom, so HSE06-D3(BJ)'s values are less sure.", "r²SCAN+rVV10": -1.92, "rev-vdW-DF2": -1.52, "optB88-vdW": -1.68, "HSE06-D3(BJ)": -2.14, "ωB97M-V": -2.01}, {"member": "Ru(EtCp)₂ [bis(ethylcyclopentadienyl)ruthenium]", "note": "The bound molecule comes within 2.9 Å of its periodic image, so its energy includes that contact.", "r²SCAN+rVV10": -0.99, "rev-vdW-DF2": -0.81, "optB88-vdW": -1.12, "HSE06-D3(BJ)": -1.2, "ωB97M-V": -1.11}, {"member": "Ru(dmbd)(CO)₃ [tricarbonyl(2,3-dimethylbutadiene)ruthenium]", "note": "D3's coefficients for Ru switch near these structures, by a step of about 0.11 eV for each such atom, so HSE06-D3(BJ)'s values are less sure.", "r²SCAN+rVV10": -0.89, "rev-vdW-DF2": -0.66, "optB88-vdW": -0.95, "HSE06-D3(BJ)": -1.0, "ωB97M-V": -0.96}, {"member": "Ru(tmm)(CO)₃ [tricarbonyl(trimethylenemethane)ruthenium]", "note": "The search for poses also met a reacted state (Ru(tmm)(CO)₃ → RuC₇H₆O₃(NH₂)*, with what it took from the face in brackets) at about -0.9 eV in r²SCAN+rVV10, below the bound molecule and every product on the surface that is given. No path to it is given, so the molecule may be held more firmly than these values and rates suggest.", "r²SCAN+rVV10": -0.68, "rev-vdW-DF2": -0.47, "optB88-vdW": -0.7, "HSE06-D3(BJ)": -0.74, "ωB97M-V": -0.74}, {"member": "RuO₄ [ruthenium tetroxide]", "note": "The face has rearranged under the bound molecule, in that 1 of its Hf–N bonds parted. The binding includes that, and no barrier to it was searched for.", "r²SCAN+rVV10": -0.94, "rev-vdW-DF2": -0.67, "optB88-vdW": -0.86, "HSE06-D3(BJ)": -0.57}]}, {"quantity": "the energy of the fastest reaction's top, from the reactants, in eV", "methods_and_checks": ["Plane-wave PAW DFT on slabs in the DFT code. Learned potentials proposed the structures, r²SCAN+rVV10 converged them, and any other method is a single point on those. Energies have no zero-point terms. The fastest of the searched reactions is taken for each member, by transition-state theory at 250 °C and 10 Pa, so its sort can change along the series. No rate can exceed the gas's collisions with a site. A star marks what is bound to the surface, and an amorphous face is one small patch, whose sites may not be typical. A product can fall back until its by-product leaves, or until a further step uses it up, which is assumed to take a second. An H atom that splits off an arriving molecule on a metal is assumed not to return. This method's transition states missed our check against measurements: r²SCAN+rVV10 put 18 of 19, mostly of small molecules on silicon and metals, lower against the gas than experiments do, and was off by 0.38 eV on average (76% of their mean size, or 3.7 decades in a rate at 250 °C), and rev-vdW-DF2 by 0.30 eV (59%). A second check judged r²SCAN+rVV10's mean errors by pass marks that we fixed beforehand. Its measurements are mostly of small molecules, and its desorptions mostly of weakly bound ones, near 200 K. The 55 free-energy barriers to desorption from metals were 22% off, mostly too high, which passes, but is no better than guessing one value for all (rev-vdW-DF2 was 30% off, mostly too low, and misses). Without Au and Ag r²SCAN+rVV10's error is 32%, which would miss. The 31 on bare oxides and graphite were 18% off, which passes (rev-vdW-DF2 was 29% off, and misses). The 20 prefactors of desorption were 1.5 decades off, mostly too high, which only just passes, but is no better than guessing one value for all. The 16 free-energy barriers to a first reaction on metals were 26% off, mostly too low, which misses (rev-vdW-DF2 was 26% off, mostly too low, and misses). The 14 free-energy barriers to a layer's decomposition on metals were 51% off, mostly too high, which misses, and is no better than guessing one value for all (rev-vdW-DF2 was 50% off, and misses). The worst was four times too high, in a perfect layer that left its fragments no free site, and 3 more layers gave no value. The 10 chances that a precursor reacts at a collision were 4.2 decades off, too high in 8, which misses, and is no better than guessing one value for all (rev-vdW-DF2 was 4.0 decades off, too high in 8, and misses). About half of those references are our estimates from the dose that saturates a face, whereas the calculation is for its best site. The 12 chances that H₂ or CH₄ reacts at a collision with a metal were 1.6 decades off, too high in 12, which passes (rev-vdW-DF2 was 1.0 decades off, too high in 10, and passes). The 43 full layers' densities were 27% off, which misses. On metals the outcome was right for 42 of 43 molecules that react on heating, and 18 of 27 that leave whole, which misses. Another 5 of its slowest cases hadn't ended. No rate was checked for a precursor of Mo, Ru or Hf, on a native oxide, or for any precursor on a layer. These are calculated steps on ideal slabs, and no forecast of whether or where a film grows, even where the methods agree. A rule that we built on such steps called 22 of 50 published cases of selective deposition rightly (44%), where always saying “no selectivity” gets 25."], "members": [{"member": "Hf(NMe₂)₄ [tetrakis(dimethylamido)hafnium]", "note": "O–H* + Hf(NMe₂)₄ → O–Hf(NMe₂)₃* + HNMe₂. Another proposed path, which might be lower, came to nothing in DFT. The bound molecule comes within 2.5 Å of its periodic image, so its energy includes that contact.", "r²SCAN+rVV10": -1.28, "rev-vdW-DF2": -0.77, "optB88-vdW": -1.15, "HSE06-D3(BJ)": -1.34, "ωB97M-V": -1.44}, {"member": "HfCl₄ [hafnium tetrachloride]", "note": "O–H* + HfCl₄ → O–HfCl₃* + HCl.", "r²SCAN+rVV10": -1.23, "rev-vdW-DF2": -0.84, "optB88-vdW": -1.04, "HSE06-D3(BJ)": -1.47, "ωB97M-V": -1.38}, {"member": "Mo(CO)₆ [hexacarbonylmolybdenum]", "note": "Mo(CO)₆ → Mo(CO)₅* + CO. Another reaction is quicker, but mostly turns back (Mo(CO)₆ → MoC₆O₆*, with new covalent bonds).", "r²SCAN+rVV10": 0.66, "optB88-vdW": 0.64, "HSE06-D3(BJ)": 0.57, "ωB97M-V": 0.6}, {"member": "MoCl₅ [molybdenum pentachloride]", "note": "O–H* + MoCl₅ → O–MoCl₄* + HCl. In r²SCAN+rVV10 its products lie 0.28 eV above that top, which can matter more to its rate. The bound molecule has a bond far longer than in the gas (Mo–Cl, by 22%), so it's only loosely called whole. D3's coefficients for Mo switch near these structures, by a step of about 0.11 eV for each such atom, so HSE06-D3(BJ)'s values are less sure.", "r²SCAN+rVV10": -1.35, "rev-vdW-DF2": -0.99, "optB88-vdW": -1.22, "HSE06-D3(BJ)": -1.54}, {"member": "MoF₆ [molybdenum hexafluoride]", "note": "MoF₆ → MoF₅* + F*. One of the face's protons moved to, or well towards, another atom under the bound molecule. The binding includes that, and no barrier to it was searched for.", "r²SCAN+rVV10": -1.25, "rev-vdW-DF2": -0.67, "optB88-vdW": -0.89, "HSE06-D3(BJ)": -1.08}, {"member": "MoO₂Cl₂ [dichlorodioxomolybdenum]", "note": "N–H* + MoO₂Cl₂ → N–MoO₂Cl* + HCl. One of its bonds parts where no saddle was located, so its saddle is that of another stage. In r²SCAN+rVV10 its products lie 0.23 eV above that top, which can matter more to its rate. D3's coefficients for Mo switch near these structures, by a step of about 0.11 eV for each such atom, so HSE06-D3(BJ)'s values are less sure.", "r²SCAN+rVV10": -0.85, "rev-vdW-DF2": -0.43, "optB88-vdW": -0.57, "HSE06-D3(BJ)": -0.9, "ωB97M-V": -0.86}, {"member": "Ru(EtCp)₂ [bis(ethylcyclopentadienyl)ruthenium]", "note": "O–H* + Ru(EtCp)₂ → O–Ru(EtCp)* + EtCpH. A stretch of its way has no located saddle, and a higher one may lie there. The bound molecule comes within 2.9 Å of its periodic image, so its energy includes that contact.", "r²SCAN+rVV10": 1.34, "rev-vdW-DF2": 1.52, "optB88-vdW": 1.12, "HSE06-D3(BJ)": 1.36, "ωB97M-V": 1.57}, {"member": "Ru(dmbd)(CO)₃ [tricarbonyl(2,3-dimethylbutadiene)ruthenium]", "note": "Ru(dmbd)(CO)₃ → Ru(dmbd)(CO)₂* + CO. Another proposed path, which might be lower, came to nothing in DFT. D3's coefficients for Ru switch near these structures, by a step of about 0.11 eV for each such atom, so HSE06-D3(BJ)'s values are less sure.", "r²SCAN+rVV10": 0.9, "rev-vdW-DF2": 1.04, "optB88-vdW": 0.7, "HSE06-D3(BJ)": 0.75, "ωB97M-V": 0.74}, {"member": "Ru(tmm)(CO)₃ [tricarbonyl(trimethylenemethane)ruthenium]", "note": "Ru(tmm)(CO)₃ → Ru(tmm)(CO)₂* + CO. Another reaction is quicker, but mostly turns back (N–H* + Ru(tmm)(CO)₃ → N–Ru(CO)₃(tmm·H)*). The search for poses also met a reacted state (Ru(tmm)(CO)₃ → RuC₇H₆O₃(NH₂)*, with what it took from the face in brackets) at about -0.9 eV in r²SCAN+rVV10, below the bound molecule and every product on the surface that is given. No path to it is given, so the molecule may be held more firmly than these values and rates suggest.", "r²SCAN+rVV10": 0.98, "rev-vdW-DF2": 1.21, "optB88-vdW": 0.89, "ωB97M-V": 0.77}, {"member": "RuO₄ [ruthenium tetroxide]", "note": "N–H* + RuO₄ → N–RuO₃(OH)*, with one of the face's N pulled off it and onto the Ru in the product's settled form. Another reaction is quicker, but mostly turns back (O–H* + RuO₄ → O–RuO₃(OH)*). The face has rearranged under the bound molecule, in that 1 of its Hf–N bonds parted. The binding includes that, and no barrier to it was searched for.", "r²SCAN+rVV10": 0.61, "rev-vdW-DF2": 0.91, "optB88-vdW": 0.74, "HSE06-D3(BJ)": 0.75}]}, {"quantity": "the fastest reaction's barrier from the bound molecule, in eV", "methods_and_checks": ["Plane-wave PAW DFT on slabs in the DFT code. Learned potentials proposed the structures, r²SCAN+rVV10 converged them, and any other method is a single point on those. Energies have no zero-point terms. The fastest of the searched reactions is taken for each member, by transition-state theory at 250 °C and 10 Pa, so its sort can change along the series. No rate can exceed the gas's collisions with a site. A star marks what is bound to the surface, and an amorphous face is one small patch, whose sites may not be typical. A product can fall back until its by-product leaves, or until a further step uses it up, which is assumed to take a second. An H atom that splits off an arriving molecule on a metal is assumed not to return. This method's transition states missed our check against measurements: r²SCAN+rVV10 put 18 of 19, mostly of small molecules on silicon and metals, lower against the gas than experiments do, and was off by 0.38 eV on average (76% of their mean size, or 3.7 decades in a rate at 250 °C), and rev-vdW-DF2 by 0.30 eV (59%). A second check judged r²SCAN+rVV10's mean errors by pass marks that we fixed beforehand. Its measurements are mostly of small molecules, and its desorptions mostly of weakly bound ones, near 200 K. The 55 free-energy barriers to desorption from metals were 22% off, mostly too high, which passes, but is no better than guessing one value for all (rev-vdW-DF2 was 30% off, mostly too low, and misses). Without Au and Ag r²SCAN+rVV10's error is 32%, which would miss. The 31 on bare oxides and graphite were 18% off, which passes (rev-vdW-DF2 was 29% off, and misses). The 20 prefactors of desorption were 1.5 decades off, mostly too high, which only just passes, but is no better than guessing one value for all. The 16 free-energy barriers to a first reaction on metals were 26% off, mostly too low, which misses (rev-vdW-DF2 was 26% off, mostly too low, and misses). The 14 free-energy barriers to a layer's decomposition on metals were 51% off, mostly too high, which misses, and is no better than guessing one value for all (rev-vdW-DF2 was 50% off, and misses). The worst was four times too high, in a perfect layer that left its fragments no free site, and 3 more layers gave no value. The 10 chances that a precursor reacts at a collision were 4.2 decades off, too high in 8, which misses, and is no better than guessing one value for all (rev-vdW-DF2 was 4.0 decades off, too high in 8, and misses). About half of those references are our estimates from the dose that saturates a face, whereas the calculation is for its best site. The 12 chances that H₂ or CH₄ reacts at a collision with a metal were 1.6 decades off, too high in 12, which passes (rev-vdW-DF2 was 1.0 decades off, too high in 10, and passes). The 43 full layers' densities were 27% off, which misses. On metals the outcome was right for 42 of 43 molecules that react on heating, and 18 of 27 that leave whole, which misses. Another 5 of its slowest cases hadn't ended. No rate was checked for a precursor of Mo, Ru or Hf, on a native oxide, or for any precursor on a layer. These are calculated steps on ideal slabs, and no forecast of whether or where a film grows, even where the methods agree. A rule that we built on such steps called 22 of 50 published cases of selective deposition rightly (44%), where always saying “no selectivity” gets 25."], "members": [{"member": "Hf(NMe₂)₄ [tetrakis(dimethylamido)hafnium]", "note": "O–H* + Hf(NMe₂)₄ → O–Hf(NMe₂)₃* + HNMe₂. Another proposed path, which might be lower, came to nothing in DFT. The bound molecule comes within 2.5 Å of its periodic image, so its energy includes that contact.", "r²SCAN+rVV10": 0.26, "rev-vdW-DF2": 0.2, "optB88-vdW": 0.22, "HSE06-D3(BJ)": 0.33, "ωB97M-V": 0.42}, {"member": "HfCl₄ [hafnium tetrachloride]", "note": "O–H* + HfCl₄ → O–HfCl₃* + HCl.", "r²SCAN+rVV10": 1.17, "rev-vdW-DF2": 1.11, "optB88-vdW": 1.11, "HSE06-D3(BJ)": 1.18, "ωB97M-V": 1.22}, {"member": "Mo(CO)₆ [hexacarbonylmolybdenum]", "note": "Mo(CO)₆ → Mo(CO)₅* + CO. Another reaction is quicker, but mostly turns back (Mo(CO)₆ → MoC₆O₆*, with new covalent bonds).", "r²SCAN+rVV10": 1.3, "rev-vdW-DF2": 1.35, "optB88-vdW": 1.3, "HSE06-D3(BJ)": 1.33, "ωB97M-V": 1.3}, {"member": "MoCl₅ [molybdenum pentachloride]", "note": "O–H* + MoCl₅ → O–MoCl₄* + HCl. In r²SCAN+rVV10 its products lie 0.28 eV above that top, which can matter more to its rate. The bound molecule has a bond far longer than in the gas (Mo–Cl, by 22%), so it's only loosely called whole. D3's coefficients for Mo switch near these structures, by a step of about 0.11 eV for each such atom, so HSE06-D3(BJ)'s values are less sure.", "r²SCAN+rVV10": 0.62, "rev-vdW-DF2": 0.56, "optB88-vdW": 0.53, "HSE06-D3(BJ)": 0.65}, {"member": "MoF₆ [molybdenum hexafluoride]", "note": "MoF₆ → MoF₅* + F*. One of the face's protons moved to, or well towards, another atom under the bound molecule. The binding includes that, and no barrier to it was searched for.", "r²SCAN+rVV10": 0.27, "rev-vdW-DF2": 0.28, "optB88-vdW": 0.27, "HSE06-D3(BJ)": 0.26}, {"member": "MoO₂Cl₂ [dichlorodioxomolybdenum]", "note": "N–H* + MoO₂Cl₂ → N–MoO₂Cl* + HCl. One of its bonds parts where no saddle was located, so its saddle is that of another stage. In r²SCAN+rVV10 its products lie 0.23 eV above that top, which can matter more to its rate. D3's coefficients for Mo switch near these structures, by a step of about 0.11 eV for each such atom, so HSE06-D3(BJ)'s values are less sure.", "r²SCAN+rVV10": 1.07, "rev-vdW-DF2": 1.09, "optB88-vdW": 1.11, "HSE06-D3(BJ)": 1.24, "ωB97M-V": 1.15}, {"member": "Ru(EtCp)₂ [bis(ethylcyclopentadienyl)ruthenium]", "note": "O–H* + Ru(EtCp)₂ → O–Ru(EtCp)* + EtCpH. A stretch of its way has no located saddle, and a higher one may lie there. The bound molecule comes within 2.9 Å of its periodic image, so its energy includes that contact.", "r²SCAN+rVV10": 2.33, "rev-vdW-DF2": 2.34, "optB88-vdW": 2.25, "HSE06-D3(BJ)": 2.56, "ωB97M-V": 2.67}, {"member": "Ru(dmbd)(CO)₃ [tricarbonyl(2,3-dimethylbutadiene)ruthenium]", "note": "Ru(dmbd)(CO)₃ → Ru(dmbd)(CO)₂* + CO. Another proposed path, which might be lower, came to nothing in DFT. D3's coefficients for Ru switch near these structures, by a step of about 0.11 eV for each such atom, so HSE06-D3(BJ)'s values are less sure.", "rev-vdW-DF2": 1.7, "optB88-vdW": 1.65, "HSE06-D3(BJ)": 1.74, "ωB97M-V": 1.7}, {"member": "Ru(tmm)(CO)₃ [tricarbonyl(trimethylenemethane)ruthenium]", "note": "Ru(tmm)(CO)₃ → Ru(tmm)(CO)₂* + CO. Another reaction is quicker, but mostly turns back (N–H* + Ru(tmm)(CO)₃ → N–Ru(CO)₃(tmm·H)*). The search for poses also met a reacted state (Ru(tmm)(CO)₃ → RuC₇H₆O₃(NH₂)*, with what it took from the face in brackets) at about -0.9 eV in r²SCAN+rVV10, below the bound molecule and every product on the surface that is given. No path to it is given, so the molecule may be held more firmly than these values and rates suggest.", "r²SCAN+rVV10": 1.66, "rev-vdW-DF2": 1.68, "optB88-vdW": 1.58, "HSE06-D3(BJ)": 1.66, "ωB97M-V": 1.5}, {"member": "RuO₄ [ruthenium tetroxide]", "note": "N–H* + RuO₄ → N–RuO₃(OH)*, with one of the face's N pulled off it and onto the Ru in the product's settled form. Another reaction is quicker, but mostly turns back (O–H* + RuO₄ → O–RuO₃(OH)*). The face has rearranged under the bound molecule, in that 1 of its Hf–N bonds parted. The binding includes that, and no barrier to it was searched for.", "r²SCAN+rVV10": 1.56, "rev-vdW-DF2": 1.58, "optB88-vdW": 1.6, "HSE06-D3(BJ)": 1.32}]}, {"quantity": "the fastest reaction's effective free-energy barrier G at 250 °C and 10 Pa, in eV, such that its rate for a site is (kT/h) exp(−G/kT)"}]}